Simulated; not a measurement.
{"formula": "Ba3(BO3)Br3", "space_group": "P-1", "property": "relaxed structure and formation energy", "method": {"name": "r²SCAN+rVV10", "program": "dft"}, "notes": ["A learned potential took the relaxation's first steps, and DFT finished it. No distortion of lower symmetry was looked for, except any that an order of spins or orbitals brings, so the crystal may be unstable against one.", "The hull is built from a list of measured and predicted phases of these elements, in the same method. Most of those were relaxed by a learned potential and then loosely by DFT, which in a few left the potential's cell as it was.", "A label such as Ba1 counts that element's sites, in the structure's order.", "Our list of phases has no other structure of this formula, so none was compared.", "The gap in r²SCAN+rVV10 is typically 20 to 30% too narrow, by our tests."], "values": {"formation_energy_eV_per_atom": -2.871, "energy_above_hull_meV_per_atom": 0, "cohesive_energy_eV_per_atom": 5.47, "band_gap_eV": 4.55, "gap_is_direct": false, "least_direct_gap_eV": 4.57, "density_g_per_cm3": 4.86, "volume_Å3_per_atom": 24.28, "magnetic_order": "none", "dimensions_of_bonding": 3, "is_polar": false, "nearest_neighbours_Å": {"B–O": 1.38, "Ba–O": 2.57, "Ba–Br": 3.27}, "neighbours": {"Ba1": "4 O at 2.60 to 2.71 Å and 5 Br at 3.37 to 3.82 Å [1 more Br at 4.37 Å]", "Ba2": "4 O at 2.57 to 2.90 Å and 4 Br at 3.32 to 3.59 Å [1 more Br at 4.25 Å]", "Ba3 and Ba6": "2 O at 2.58 to 2.67 Å (54° apart) and 7 Br at 3.27 to 3.78 Å [more Br from 4.20 Å]", "Ba4": "4 O at 2.57 to 2.86 Å and 4 Br at 3.43 to 3.57 Å [1 more O at 3.45 Å]", "Ba5": "3 O (1 at 2.57, 1 at 2.63 and 1 at 2.66 Å) and 6 Br at 3.31 to 3.76 Å", "B1 and B2": "3 O at 1.38 Å", "O1": "1 B at 1.38 Å and 4 Ba at 2.71 to 2.90 Å", "O2, O3, O4, O5 and O6": "1 B at 1.38 Å and 3 Ba at 2.57 to 2.68 Å", "Br1, Br5 and Br7": "6 Ba at 3.32 to 3.82 Å", "Br2": "6 Ba (2 at 3.42, 2 at 3.55 and 2 at 3.61 Å)", "Br3": "5 Ba at 3.34 to 3.59 Å", "Br4": "5 Ba at 3.34 to 3.70 Å", "Br6": "5 Ba (4 at 3.27 to 3.37 and 1 at 3.78 Å)"}, "shortest_distances_of_other_pairs_Å": {"Ba–B": 2.98, "Ba–Ba": 3.9}, "lowest_mixture_of_other_formulas": [{"formula": "Ba2(BO3)Br", "space_group": "P-3m1", "share_of_atoms": 0.7, "formation_energy_eV_per_atom": -3.002, "structure_is_from": "OQMD"}, {"formula": "BaBr2", "space_group": "Pnma", "share_of_atoms": 0.3, "formation_energy_eV_per_atom": -2.556, "structure_is_from": "the Materials Project"}], "energy_above_that_mixture_meV_per_atom": -2}, "structure": {"cell": {"a": 9.222, "b": 9.263, "c": 12.924, "alpha": 92.62, "beta": 98.49, "gamma": 116.28}, "sites": [["Ba", "2i", 0.1195, 0.9732, 0.7498], ["Ba", "2i", 0.1398, 0.5044, 0.3936], ["Ba", "2i", 0.2218, 0.4504, 0.0757], ["Ba", "2i", 0.2547, 0.0741, 0.4791], ["Ba", "2i", 0.3271, 0.4882, 0.7343], ["Ba", "2i", 0.3412, 0.0141, 0.1432], ["B", "2i", 0.0766, 0.2566, 0.5515], ["B", "2i", 0.2368, 0.2408, 0.2418], ["O", "2i", 0.0159, 0.1771, 0.4503], ["O", "2i", 0.0774, 0.4032, 0.5768], ["O", "2i", 0.132, 0.311, 0.2395], ["O", "2i", 0.1488, 0.1947, 0.6267], ["O", "2i", 0.1975, 0.094, 0.2806], ["O", "2i", 0.3709, 0.3075, 0.1929], ["Br", "1a", 0, 0, 0], ["Br", "1h", 0.5, 0.5, 0.5], ["Br", "2i", 0.0235, 0.6545, 0.1608], ["Br", "2i", 0.2821, 0.7821, 0.9117], ["Br", "2i", 0.3636, 0.8113, 0.6083], ["Br", "2i", 0.3861, 0.2894, 0.9298], ["Br", "2i", 0.4493, 0.7624, 0.2907]], "relaxed_in": "r²SCAN+rVV10", "before_relaxation": {"source": "a calculated one from the Materials Project", "space_group": "P-1", "cell": {"a": 9.401, "b": 9.446, "c": 13.191, "alpha": 92.57, "beta": 98.3, "gamma": 116.18}, "sites": [["Ba", "2i", 0.1179, 0.9727, 0.749], ["Ba", "2i", 0.14, 0.5039, 0.3939], ["Ba", "2i", 0.2253, 0.4514, 0.0761], ["Ba", "2i", 0.2554, 0.0759, 0.4791], ["Ba", "2i", 0.327, 0.4899, 0.7337], ["Ba", "2i", 0.3386, 0.0119, 0.1429], ["B", "2i", 0.0773, 0.2578, 0.5525], ["B", "2i", 0.2374, 0.2407, 0.2411], ["O", "2i", 0.0158, 0.1784, 0.4524], ["O", "2i", 0.0785, 0.403, 0.5775], ["O", "2i", 0.1343, 0.3111, 0.2396], ["O", "2i", 0.15, 0.1965, 0.6265], ["O", "2i", 0.1979, 0.0953, 0.2802], ["O", "2i", 0.3702, 0.3056, 0.1925], ["Br", "1a", 0, 0, 0], ["Br", "1h", 0.5, 0.5, 0.5], ["Br", "2i", 0.022, 0.649, 0.1569], ["Br", "2i", 0.2876, 0.7874, 0.9113], ["Br", "2i", 0.363, 0.8117, 0.6068], ["Br", "2i", 0.384, 0.2909, 0.9264], ["Br", "2i", 0.4468, 0.7642, 0.2912]]}}, "notes_on_the_results": {"notes": ["Through its 2 to 4 O and 4 to 7 Br, each Ba shares faces with 3 to 6 Ba, edges with 4 to 7 Ba and 1 B, and corners with 5 to 7 Ba and 0 to 2 B. Through its 3 O, B1 shares edges with 3 Ba, and corners with 4 Ba. Through its 3 O, B2 shares edges with 3 Ba, and corners with 3 Ba.", "The formation energy is relative to bcc Ba, α-rhombohedral B, O₂ molecules and solid Br₂.", "The relaxed crystal is itself among the listed phases, one from the Materials Project, and the Materials Project or the COD lists a sample in its space group.", "No moments survive from a start with parallel spins.", "The band gap is indirect, from the zone-boundary point k = (−0.5, 0.5, 0.5) to Γ. The least direct gap lies at Γ. Here k is in the reciprocal axes of the conventional cell."], "on_the_method": {"known_error": "On compounds with a large volume per atom in our tests, it missed measured formation enthalpies by 0.06 eV per atom and volumes by 1.7% on average. Its competing phases and elements may have used any of our builds. Put on one zero, their energies agreed within 0.13 meV per atom in nine of ten, but about one magnetic run in fifty ended in another state."}}, "run_times": {"relaxation_and_ground_state": ["The learned potential PET-MAD, first guess at the structure, which DFT may not use (40 atoms): 18 s on 4 vCPUs (AMD EPYC).", "r²SCAN+rVV10 single point, 2 runs (40 atoms): 12 s (12 k-points, spin-polarised) and 38 s (48 k-points) on 16 vCPUs (AMD EPYC).", "r²SCAN+rVV10 relaxation (40 atoms, 12 k-points, 6 steps): 23 s on 16 vCPUs (AMD EPYC).", "r²SCAN+rVV10 single point with band energies, 2 runs (40 atoms, 12 k-points): 26 s (bands at 29 k-points) and 51 s (bands at 95 k-points) on 16 vCPUs (AMD EPYC).", "Together these used 41 vCPU-minutes."]}}